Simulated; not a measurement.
{"formula": "Ge3Sb2O9", "space_group": "P6_3/m", "property": "shifts of the vibrations at Γ with pressure", "method": {"name": "harmonic modes at Γ, from force constants by displacements in r²SCAN+rVV10, in cells with 2% less and more volume, with the shape and atoms relaxed", "program": "The DFT code, with our own scripts for the modes and their slopes", "known_error": "In our tests on 14 insulators without moments, half of 62 measured slopes, all under 10 cm⁻¹ per GPa, were met within 0.4, and nine in ten within 1.1."}, "notes": ["A Grüneisen parameter is −d ln ν/d ln V, and a slope is that times the frequency over the bulk modulus, both at zero pressure and 0 K.", "In our tests, two codes' Grüneisen parameters differed by up to 0.15 for lines above 170 cm⁻¹, and mostly by up to 0.4 for those from 90 to 150, and none under 90 was compared. For a line near 90 cm⁻¹ that pressure softens fast, they were −5.9 and −4.4.", "Polar modes are taken at their transverse frequencies.", "The values leave out spin–orbit coupling.", "The remaining notes are on the crystal's structure and ground state.", "The gap in r²SCAN+rVV10 is typically 20 to 30% too narrow, by our tests."], "caution": "Some of these results are doubtful; see the notes after them.", "structure": {"cell": {"a": 7.061, "c": 9.54}, "sites": [["Ge", "6h", 0.0815, 0.29, 0.25], ["Sb", "4f", "1/3", "2/3", 0.5184], ["O", "6h", 0.2649, 0.1917, 0.25], ["O", "12i", 0.0976, 0.433, 0.0985]], "relaxed_in": "r²SCAN+rVV10", "starting_structure": "a measured one from the Crystallography Open Database"}, "values": {"highest_mode_slope_cm-1_per_GPa": 5.1, "highest_mode_gruneisen_parameter": 0.24, "least_gruneisen_parameter_of_modes_from_50_cm-1": -1.7, "modes": [{"frequency_cm-1": 66, "symmetry": "E2u", "allowed_in": "neither Raman nor infrared", "gruneisen_parameter": 0.0, "slope_cm-1_per_GPa": 0.0, "kinetic_energy_and_motion": "O 48%, Sb 31%, Ge 21%; turns Ge₃O₉ groups"}, {"frequency_cm-1": 69, "symmetry": "E2g", "allowed_in": "Raman", "gruneisen_parameter": 2.9, "slope_cm-1_per_GPa": 4.6, "kinetic_energy_and_motion": "Sb 39%, Ge 37%, O 24%; shifts Ge₃O₉ groups"}, {"frequency_cm-1": 69, "symmetry": "E1g", "allowed_in": "Raman", "gruneisen_parameter": -1.7, "slope_cm-1_per_GPa": -2.7, "kinetic_energy_and_motion": "O 77%; turns Ge₃O₉ groups"}, {"frequency_cm-1": 76, "symmetry": "Bg", "allowed_in": "neither Raman nor infrared", "gruneisen_parameter": 3.9, "slope_cm-1_per_GPa": 6.8, "kinetic_energy_and_motion": "Sb 48%, Ge 33%, O 19%"}, {"frequency_cm-1": 96, "symmetry": "E2u", "allowed_in": "neither Raman nor infrared", "gruneisen_parameter": -0.6, "slope_cm-1_per_GPa": -1.2, "kinetic_energy_and_motion": "Sb 50%, O 34%, Ge 16%"}, {"frequency_cm-1": 102, "symmetry": "E1g", "allowed_in": "Raman", "gruneisen_parameter": 0.4, "slope_cm-1_per_GPa": 1.0, "kinetic_energy_and_motion": "Sb 62%, Ge 21%, O 17%"}, {"frequency_cm-1": 112, "symmetry": "Au", "allowed_in": "infrared", "gruneisen_parameter": 0.2, "slope_cm-1_per_GPa": 0.5, "kinetic_energy_and_motion": "O 86%; bends Ge₃O₉ groups"}, {"frequency_cm-1": 123, "symmetry": "Bu", "allowed_in": "neither Raman nor infrared", "gruneisen_parameter": 0.8, "slope_cm-1_per_GPa": 2.3, "kinetic_energy_and_motion": "Ge 57%, O 28%; turns Ge₃O₉ groups"}, {"frequency_cm-1": 125, "symmetry": "Ag", "allowed_in": "Raman", "gruneisen_parameter": 0.8, "slope_cm-1_per_GPa": 2.3, "kinetic_energy_and_motion": "Ge 56%, Sb 26%, O 18%; turns Ge₃O₉ groups"}, {"frequency_cm-1": 130, "symmetry": "Bg", "allowed_in": "neither Raman nor infrared", "gruneisen_parameter": 0.2, "slope_cm-1_per_GPa": 0.7, "kinetic_energy_and_motion": "O 95%; bends Ge₃O₉ groups"}, {"frequency_cm-1": 148, "symmetry": "E2g", "allowed_in": "Raman", "gruneisen_parameter": -0.1, "slope_cm-1_per_GPa": -0.2, "kinetic_energy_and_motion": "Ge 42%, Sb 31%, O 27%"}, {"frequency_cm-1": 149, "symmetry": "E1u", "allowed_in": "infrared", "gruneisen_parameter": 0.3, "slope_cm-1_per_GPa": 1.0, "kinetic_energy_and_motion": "Sb 37%, Ge 37%, O 26%"}, {"frequency_cm-1": 159, "symmetry": "E2u", "allowed_in": "neither Raman nor infrared", "gruneisen_parameter": 0.3, "slope_cm-1_per_GPa": 1.2, "kinetic_energy_and_motion": "O 90%; bends Ge₃O₉ groups"}, {"frequency_cm-1": 173, "symmetry": "E1g", "allowed_in": "Raman", "gruneisen_parameter": 0.76, "slope_cm-1_per_GPa": 3.0, "kinetic_energy_and_motion": "O 86%; bends Ge₃O₉ groups"}, {"frequency_cm-1": 182, "symmetry": "Bu", "allowed_in": "neither Raman nor infrared", "gruneisen_parameter": -0.21, "slope_cm-1_per_GPa": -0.9, "kinetic_energy_and_motion": "Sb 50%, Ge 26%, O 23%"}, {"frequency_cm-1": 189, "symmetry": "Ag", "allowed_in": "Raman", "gruneisen_parameter": 0.57, "slope_cm-1_per_GPa": 2.5, "kinetic_energy_and_motion": "Sb 65%, Ge 28%"}, {"frequency_cm-1": 209, "symmetry": "E1u", "allowed_in": "infrared", "gruneisen_parameter": -0.21, "slope_cm-1_per_GPa": -1.0, "kinetic_energy_and_motion": "Ge 47%, O 44%; bends Ge₃O₉ groups"}, {"frequency_cm-1": 215, "symmetry": "E2g", "allowed_in": "Raman", "gruneisen_parameter": 0.01, "slope_cm-1_per_GPa": 0.1, "kinetic_energy_and_motion": "O 55%, Ge 34%; bends Ge₃O₉ groups"}, {"frequency_cm-1": 227, "symmetry": "Ag", "allowed_in": "Raman", "gruneisen_parameter": 0.18, "slope_cm-1_per_GPa": 1.0, "kinetic_energy_and_motion": "O 79%, Ge 21%; bends Ge₃O₉ groups"}, {"frequency_cm-1": 227, "symmetry": "Bu", "allowed_in": "neither Raman nor infrared", "gruneisen_parameter": 0.15, "slope_cm-1_per_GPa": 0.8, "kinetic_energy_and_motion": "O 56%, Ge 24%, Sb 20%; bends Ge₃O₉ groups"}, {"frequency_cm-1": 240, "symmetry": "Au", "allowed_in": "infrared", "gruneisen_parameter": 0.12, "slope_cm-1_per_GPa": 0.6, "kinetic_energy_and_motion": "O 61%, Sb 37%"}, {"frequency_cm-1": 245, "symmetry": "Bg", "allowed_in": "neither Raman nor infrared", "gruneisen_parameter": 0.13, "slope_cm-1_per_GPa": 0.7, "kinetic_energy_and_motion": "Sb 45%, O 34%, Ge 21%"}, {"frequency_cm-1": 256, "symmetry": "E2g", "allowed_in": "Raman", "gruneisen_parameter": -0.21, "slope_cm-1_per_GPa": -1.2, "kinetic_energy_and_motion": "O 65%, Ge 28%; bends Ge₃O₉ groups"}, {"frequency_cm-1": 268, "symmetry": "E1u", "allowed_in": "infrared", "gruneisen_parameter": -0.08, "slope_cm-1_per_GPa": -0.5, "kinetic_energy_and_motion": "O 74%, Ge 19%; bends Ge₃O₉ groups"}, {"frequency_cm-1": 276, "symmetry": "E1g", "allowed_in": "Raman", "gruneisen_parameter": 0.38, "slope_cm-1_per_GPa": 2.4, "kinetic_energy_and_motion": "O 64%, Ge 31%; bends Ge₃O₉ groups"}, {"frequency_cm-1": 282, "symmetry": "E2u", "allowed_in": "neither Raman nor infrared", "gruneisen_parameter": 0.25, "slope_cm-1_per_GPa": 1.6, "kinetic_energy_and_motion": "O 77%, Ge 16%; bends Ge₃O₉ groups"}, {"frequency_cm-1": 296, "symmetry": "Au", "allowed_in": "infrared", "gruneisen_parameter": 0.28, "slope_cm-1_per_GPa": 1.9, "kinetic_energy_and_motion": "O 77%, Ge 18%; bends Ge₃O₉ groups"}, {"frequency_cm-1": 316, "symmetry": "Bg", "allowed_in": "neither Raman nor infrared", "gruneisen_parameter": 0.68, "slope_cm-1_per_GPa": 4.9, "kinetic_energy_and_motion": "O 92%; bends Ge₃O₉ groups"}, {"frequency_cm-1": 374, "symmetry": "E1u", "allowed_in": "infrared", "gruneisen_parameter": 0.05, "slope_cm-1_per_GPa": 0.5, "kinetic_energy_and_motion": "O 88%; bends Ge₃O₉ groups"}, {"frequency_cm-1": 374, "symmetry": "Ag", "allowed_in": "Raman", "gruneisen_parameter": -0.04, "slope_cm-1_per_GPa": -0.4, "kinetic_energy_and_motion": "Ge 63%, O 31%; bends Ge₃O₉ groups"}, {"frequency_cm-1": 375, "symmetry": "Bu", "allowed_in": "neither Raman nor infrared", "gruneisen_parameter": -0.02, "slope_cm-1_per_GPa": -0.1, "kinetic_energy_and_motion": "Ge 53%, O 38%; bends Ge₃O₉ groups"}, {"frequency_cm-1": 401, "symmetry": "E2g", "allowed_in": "Raman", "gruneisen_parameter": 0.41, "slope_cm-1_per_GPa": 3.7, "kinetic_energy_and_motion": "O 85%; bends Ge₃O₉ groups"}, {"frequency_cm-1": 402, "symmetry": "E2u", "allowed_in": "neither Raman nor infrared", "gruneisen_parameter": -0.09, "slope_cm-1_per_GPa": -0.9, "kinetic_energy_and_motion": "O 64%, Ge 27%; bends Ge₃O₉ groups"}, {"frequency_cm-1": 416, "symmetry": "Ag", "allowed_in": "Raman", "gruneisen_parameter": 0.41, "slope_cm-1_per_GPa": 3.9, "kinetic_energy_and_motion": "O 92%; bends Ge₃O₉ groups"}, {"frequency_cm-1": 423, "symmetry": "E1g", "allowed_in": "Raman", "gruneisen_parameter": 0.17, "slope_cm-1_per_GPa": 1.6, "kinetic_energy_and_motion": "O 68%, Ge 19%; bends Ge₃O₉ groups"}, {"frequency_cm-1": 441, "symmetry": "Bg", "allowed_in": "neither Raman nor infrared", "gruneisen_parameter": 0.21, "slope_cm-1_per_GPa": 2.2, "kinetic_energy_and_motion": "O 75%, Ge 21%; bends Ge₃O₉ groups"}, {"frequency_cm-1": 441, "symmetry": "Bu", "allowed_in": "neither Raman nor infrared", "gruneisen_parameter": 0.46, "slope_cm-1_per_GPa": 4.7, "kinetic_energy_and_motion": "O 83%; bends Ge₃O₉ groups"}, {"frequency_cm-1": 443, "symmetry": "Au", "allowed_in": "infrared", "gruneisen_parameter": 0.4, "slope_cm-1_per_GPa": 4.0, "kinetic_energy_and_motion": "O 63%, Ge 27%; bends Ge₃O₉ groups"}, {"frequency_cm-1": 514, "symmetry": "Bu", "allowed_in": "neither Raman nor infrared", "gruneisen_parameter": 0.23, "slope_cm-1_per_GPa": 2.7, "kinetic_energy_and_motion": "O 90%; stretches Ge–O symmetrically"}, {"frequency_cm-1": 514, "symmetry": "Ag", "allowed_in": "Raman", "gruneisen_parameter": 0.23, "slope_cm-1_per_GPa": 2.8, "kinetic_energy_and_motion": "O 90%; stretches Ge–O symmetrically"}, {"frequency_cm-1": 536, "symmetry": "E1u", "allowed_in": "infrared", "gruneisen_parameter": 0.18, "slope_cm-1_per_GPa": 2.2, "kinetic_energy_and_motion": "O 60%, Ge 40%; stretches Ge–O"}, {"frequency_cm-1": 541, "symmetry": "E2g", "allowed_in": "Raman", "gruneisen_parameter": 0.21, "slope_cm-1_per_GPa": 2.6, "kinetic_energy_and_motion": "O 58%, Ge 41%; stretches Ge–O"}, {"frequency_cm-1": 776, "symmetry": "E2u", "allowed_in": "neither Raman nor infrared", "gruneisen_parameter": 0.44, "slope_cm-1_per_GPa": 7.7, "kinetic_energy_and_motion": "O 87%; stretches Ge–O antisymmetrically"}, {"frequency_cm-1": 779, "symmetry": "E1u", "allowed_in": "infrared", "gruneisen_parameter": 0.32, "slope_cm-1_per_GPa": 5.7, "kinetic_energy_and_motion": "O 89%; stretches Ge–O"}, {"frequency_cm-1": 794, "symmetry": "E2g", "allowed_in": "Raman", "gruneisen_parameter": 0.45, "slope_cm-1_per_GPa": 8.2, "kinetic_energy_and_motion": "O 89%; stretches Ge–O"}, {"frequency_cm-1": 800, "symmetry": "E1g", "allowed_in": "Raman", "gruneisen_parameter": 0.62, "slope_cm-1_per_GPa": 11.3, "kinetic_energy_and_motion": "O 88%; stretches Ge–O antisymmetrically"}, {"frequency_cm-1": 832, "symmetry": "Au", "allowed_in": "infrared", "gruneisen_parameter": 0.21, "slope_cm-1_per_GPa": 4.0, "kinetic_energy_and_motion": "O 88%; stretches Ge–O antisymmetrically"}, {"frequency_cm-1": 835, "symmetry": "Bu", "allowed_in": "neither Raman nor infrared", "gruneisen_parameter": 0.3, "slope_cm-1_per_GPa": 5.8, "kinetic_energy_and_motion": "O 90%; stretches Ge–O antisymmetrically"}, {"frequency_cm-1": 835, "symmetry": "Ag", "allowed_in": "Raman", "gruneisen_parameter": 0.31, "slope_cm-1_per_GPa": 5.9, "kinetic_energy_and_motion": "O 91%; stretches Ge–O antisymmetrically"}, {"frequency_cm-1": 881, "symmetry": "Ag", "allowed_in": "Raman", "gruneisen_parameter": 0.28, "slope_cm-1_per_GPa": 5.6, "kinetic_energy_and_motion": "O 92%; stretches Ge–O"}, {"frequency_cm-1": 890, "symmetry": "Bg", "allowed_in": "neither Raman nor infrared", "gruneisen_parameter": 0.25, "slope_cm-1_per_GPa": 5.0, "kinetic_energy_and_motion": "O 85%; stretches Ge–O antisymmetrically"}, {"frequency_cm-1": 906, "symmetry": "Bu", "allowed_in": "neither Raman nor infrared", "gruneisen_parameter": 0.26, "slope_cm-1_per_GPa": 5.4, "kinetic_energy_and_motion": "O 92%; stretches Ge–O"}, {"frequency_cm-1": 908, "symmetry": "E1u", "allowed_in": "infrared", "gruneisen_parameter": 0.22, "slope_cm-1_per_GPa": 4.6, "kinetic_energy_and_motion": "O 96%; stretches Ge–O"}, {"frequency_cm-1": 909, "symmetry": "E2g", "allowed_in": "Raman", "gruneisen_parameter": 0.24, "slope_cm-1_per_GPa": 5.1, "kinetic_energy_and_motion": "O 97%; stretches Ge–O"}], "bulk_modulus_GPa": 44, "percent_change_of_axes_for_1_percent_of_volume": {"a": 0.26, "c": 0.48}}, "ground_state": {"method": "r²SCAN+rVV10", "program": "dft", "energy_above_hull_meV_per_atom": 54, "magnetic_order": "none"}, "notes_on_the_results": {"notes": ["In its harmonic spectrum, by frozen waves, a mode at Γ or on the zone's boundary is too soft, beside the calculation's noise, to be sure of its frequency or that it's real."]}, "run_times": {"this_property": ["r²SCAN+rVV10 relaxation in a fixed cell, 5 runs (28 atoms, 108 k-points): from 9 s (1 step) to 25 s (5 steps) on 16 vCPUs (AMD EPYC), summing to 85 s.", "r²SCAN+rVV10 finite-difference Γ-point phonons with their ground state, 3 runs (28 atoms, 48 k-points): 2.7 to 3.2 min each on 16 vCPUs (AMD EPYC), summing to 8.6 min.", "Together these used 2.7 vCPU-hours."]}}